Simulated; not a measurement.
{"formula": "Bi1.5In0.5Se3", "space_group": "R-3m", "property": "random alloy", "of": {"alloy": "(Bi1-xInx)2Se3", "x": 0.25}, "method": {"name": "r²SCAN+rVV10 on a special quasirandom cell of 90 atoms, at 0 K and without the entropy of mixing; the gap is HSE06's without spin–orbit coupling, self-consistent on one k-point, plus what a dense mesh adds in the end members, and with degenerate band edges averaged", "program": "The DFT code, and icet 4.0 for the arrangement", "known_error": "In our tests on 56 compounds of Tl, Pb or Bi, HSE06 without spin–orbit coupling missed the measured gap by 0.5 eV on average, and was usually too wide; in 15 alloys, mostly of tetrahedral semiconductors, its bowing was 0.2 eV off on average."}, "notes": ["The distances are means over each shared site's 6 nearest atoms.", "The formation energy is relative to rhombohedral Bi, fcc In and trigonal Se.", "Coordinates of k are in the reciprocal axes of the conventional cell."], "structure": {"cell": {"a": 4.097, "c": 29.136}, "sites": [[{"Bi": 0.75, "In": 0.25}, "6c", 0, 0, 0.3989], ["Se", "3a", 0, 0, 0], ["Se", "6c", 0, 0, 0.2162]], "relaxed_in": "r²SCAN+rVV10", "starting_structure": "one between the relaxed Bi2Se3 and In2Se3, both begun in the structure of Bi2Se3, which is a measured one from the Crystallography Open Database"}, "values": {"band_gap_eV": 1.29, "band_gap_with_spin_orbit_eV": null, "gap_type": "direct", "valence_top_at": "Γ", "conduction_bottom_at": "Γ", "gaps_to_the_conduction_edge_at_other_points_eV": {"zone-boundary point k = (0.5, 0, 0.5)": 1.86}, "bowing_at_this_x_eV": -1.32, "end_members_gaps_in_this_structure_eV": {"Bi2Se3": 0.82, "In2Se3": 0.59}, "mixing_energy_meV_per_atom": 4.2, "interaction_parameter_eV_per_shared_site": 0.057, "formation_energy_eV_per_atom": -0.49, "density_g_per_cm3": 7.15, "volume_Å3_per_atom": 28.23, "volume_above_vegards_law_percent": 0.3, "mean_nearest_neighbour_distances_Å": {"Bi–Se": 2.96, "In–Se": 2.82}}, "measured": ["Measured on Bi1.5In0.5Se3 (alloy, R-3m): band gap 0.6 eV (film, optical)."], "ground_state": {"method": "r²SCAN+rVV10", "program": "dft", "energy_above_hull_meV_per_atom": 8}, "notes_on_the_results": {"notes": ["The gap lies 0.2 eV above the line between the end members', which may come from a distortion that they weren't free to make, or from so small a cell's lack of the clusters that would narrow it. The bowing is in the same doubt.", "The gap with spin–orbit coupling has no value, since the coupling may have inverted r²SCAN+rVV10's bands, whose gap is 1.05 eV without it. Taken as it stands, the coupling's change of −0.56 eV would give 0.73 eV.", "The bowing is of the gap at Γ, which is 0.82 eV in Bi2Se3 and 1.70 in In2Se3.", "By a learned potential, In2Se3 would distort in this structure and gain 17 meV per atom. Its energy and volume leave that out, while the alloy's cell was free to distort, so the mixing energy may be too low, and the departure from Vegard's law may be the distortion's.", "Among measured and predicted phases the hull is of Bi2Se3 (R-3m) and In2Se3 (I4_1/amd), and lies 4 meV per atom below the end members in this structure, from which the mixing energy is taken.", "The structure is the supercell's average, in Bi2Se3's symmetry, and the atoms lie up to 0.26 Å from its sites. A learned potential took the relaxation's first steps, and DFT finished it.", "Another structure of this formula, one from the Materials Project in space group R3m, lies 4 meV per atom below the crystal, which counts as a tie, and has nearly the same volume."]}, "run_times": {"this_property": ["r²SCAN+rVV10 single point, 4 runs (5 atoms, 100 k-points): from 5 s to 9 s (spin-polarised) on 4 vCPUs, summing to 29 s.", "r²SCAN+rVV10 relaxation, 2 runs (5 atoms): 16 s (338 k-points, 6 steps) and 17 s (121 k-points, 7 steps) on 4 vCPUs (Intel Xeon).", "r²SCAN+rVV10 single point with band energies, 2 runs (5 atoms, 200 k-points): 4 s (bands at 7 k-points) and 8 s (bands at 104 k-points) on 4 vCPUs (AMD EPYC 9R45).", "r²SCAN+rVV10+SOC single point with band energies (5 atoms, 100 k-points, bands at 9 k-points): 8 s on 4 vCPUs (AMD EPYC 9R45).", "r²SCAN+rVV10+SOC single point with density of states (5 atoms, 121 k-points, 968-point k-mesh for the density of states): 62 s on 16 vCPUs (AMD EPYC).", "The learned potential PET-MAD, first guess at the structure, which DFT may not use (5 atoms): 10 s on 4 vCPUs (AMD EPYC).", "r²SCAN+rVV10 relaxation, 3 runs (5 atoms): from 8 s (100 k-points, 4 steps) to 14 s (169 k-points, 7 steps) on 4 vCPUs (AMD EPYC), summing to 31 s.", "r²SCAN+rVV10 relaxation, 2 runs: 11 s (5 atoms, 392 k-points, 4 steps) and 2.8 min (90 atoms, 2×2×2 k-mesh, 5 steps) on 16 vCPUs (AMD EPYC).", "r²SCAN+rVV10 single point with band energies, 4 runs (5 atoms): from 6 s (18 k-points, bands at 7 k-points) to 11 s (242 k-points, bands at 105 k-points) on 4 vCPUs (AMD EPYC), summing to 31 s.", "r²SCAN+rVV10 single point with band energies (90 atoms, 1 k-point, bands at 10 k-points): 1.9 min on 16 vCPUs (AMD EPYC).", "The learned potential PET-MAD, relaxations of the shaken end members, with the choice of their supercell (90 atoms): 2.6 min on 4 vCPUs (AMD EPYC).", "HSE06 single point with band energies, 4 runs (5 atoms, bands at 7 k-points): from 17 s to 27 s (both of those: 121 k-points) on 16 vCPUs (AMD EPYC), summing to 90 s.", "icet and the learned potential PET-MAD, search for a special quasirandom structure, and its relaxation to start DFT from (90 atoms): 66 s on 4 vCPUs (AMD EPYC).", "r²SCAN+rVV10 single point, 2 runs (5 atoms, 144 k-points): 9 to 11 s each on 4 vCPUs (AMD EPYC).", "r²SCAN+rVV10+SOC single point with band energies, 2 runs (5 atoms, 18 k-points, bands at 7 k-points): 11 to 13 s each on 4 vCPUs (AMD EPYC).", "r²SCAN+rVV10+SOC single point with band energies (90 atoms, 1 k-point, bands at 1 k-point): 2.7 min on 16 vCPUs (AMD EPYC).", "HSE06 single point with unfolded bands (90 atoms, 1 k-point, bands at 3 k-points): 56 min on 32 vCPUs (AMD EPYC).", "Together these used 33 vCPU-hours.", "Of these, the runs added for a random alloy's supercell (methods run: r²SCAN+rVV10, a learned potential, HSE06, r²SCAN+rVV10+SOC) used 33 vCPU-hours.", "A calculation may also rest on runs that weren't added for it.", "Its runs, timed or not, include those on its pure end members."]}}